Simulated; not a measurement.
{"formula": "K2CdUS4", "space_group": "P2/m", "property": "effective masses", "method": {"name": "r²SCAN+rVV10 without spin–orbit coupling or phonons, as the bare bands' conductivity masses, averaged over each edge's carriers at 300 K", "program": "The DFT code and BoltzTraP2 26.3.1"}, "notes": ["A carrier's mass is the harmonic mean over directions.", "The distance to the next band is the least at one k-point, among the states within 0.1 eV of the edge.", "A density-of-states mass is that of one band with both spins which would hold as many carriers.", "The moments are held in their order, which a real crystal may have lost at 300 K. Another order, even of nearly the same energy, can halve or double a heavy mass.", "Values are capped at 50 mₑ. A heavier mass is only rough, and the interpolation's noise can make it far too light.", "In reality an actinide's 5f bands are much changed by spin–orbit coupling and by correlation, which are left out, so the figures for any edge that is made of them are only a rough guide.", "Coordinates of k are in the reciprocal axes of the conventional cell.", "The remaining notes are on the crystal's structure and ground state.", "A partly filled 5f shell has several states in r²SCAN, and a calculation can end in one that is up to 0.1 eV per atom above the lowest, with another gap and another ranking of the magnetic orders.", "The ground state's moments on uranium are the spins alone, without the orbital moments that spin–orbit coupling brings. The real moments on uranium, and their order, may be quite different, or they may vanish.", "r²SCAN puts the filled 5f levels of uranium too high and the empty ones too low, so the real gap may be much wider than r²SCAN's.", "The ground state's two gaps alone don't show whether spin–orbit coupling has inverted the bands.", "With spin–orbit coupling a gap in r²SCAN+rVV10 is usually too narrow, unless the bands are inverted, so it needn't be nearer the real one than the gap without.", "r²SCAN+rVV10 can choose the wrong magnetic order, or give one to a crystal that really has none."], "caution": "Some of these results are doubtful; see the notes after them.", "values": {"electron_mass_mₑ": 4.8, "electron_masses_by_direction_mₑ": {"along b": 3.1, "at 2° from [10−1]": 4.4, "at 9° from [101]": 12}, "electron_density_of_states_mass_mₑ": 3.4, "effective_density_of_conduction_states_at_300_K_per_cm3": 1.6e+20, "conduction_bottom_at": "zone-boundary point k = (0.5, 0.5, 0)", "distance_to_the_next_conduction_band_of_its_spin_eV": 0.11, "distance_to_the_conduction_bottom_of_the_other_spin_eV": 0.81, "hole_mass_mₑ": 2.1, "hole_masses_by_direction_mₑ": {"along b": 0.72, "at 5° from [101]": 37, "at 12° from [10−1]": "over 50"}, "hole_density_of_states_mass_mₑ": 4.1, "effective_density_of_valence_states_at_300_K_per_cm3": 2.1e+20, "valence_top_at": "Γ", "distance_to_the_next_valence_band_of_its_spin_eV": 0.41, "distance_to_the_valence_top_of_the_other_spin_eV": 1.45}, "structure": {"cell": {"a": 6.8, "b": 4.071, "c": 7.682, "beta": 108.54}, "sites": [["K", "1a", 0, 0, 0], ["K", "1e", 0.5, 0.5, 0], ["Cd", "1f", 0, 0.5, 0.5], ["U", "1g", 0.5, 0, 0.5], ["S", "2m", 0.2387, 0, 0.6996], ["S", "2n", 0.2721, 0.5, 0.2905]], "relaxed_in": "r²SCAN+rVV10", "starting_structure": "a calculated one from the Alexandria database"}, "ground_state": {"method": "r²SCAN+rVV10", "program": "dft", "energy_above_hull_meV_per_atom": 24, "magnetic_order": "ferromagnetic", "kind_of_order_is_decided_in_this_method": false}, "notes_on_the_results": {"notes": ["Holes, whose edge lies at Γ: 0.72 mₑ along b, 37.0 at 5° from [101] and 410 at 12° from [10−1], with a harmonic mean of 2.13. Their density-of-states mass, that of one band with both spins which would hold as many carriers as all their valleys do, is 4.08 mₑ. At the edge's own wavevector, the next band of its spin lies 0.53 eV lower. Among the states within 0.1 eV of the edge, that vertical distance falls to about 0.41 eV. The other spin's edge lies about 1.45 eV lower.", "HSE06 puts the conduction bottom at zone-boundary point k = (0, 0.5, 0.5), so the electrons' masses may differ from these.", "The gap of these bands, 0.58 eV, is well under HSE06's, 2.57, so their edges may be other states than the real ones, or have other shapes.", "The remaining notes are on the crystal's structure and ground state.", "The magnetic order is undecided, since the lowest states are too close to rank with confidence."], "on_the_method": {"known_error": "We have no test on magnets or on bands as narrow as its electrons', whose masses depend strongly on the functional, and whose real carriers often hop as small polarons."}}, "run_times": {"this_property": ["r²SCAN+rVV10 single point with band energies, 5 runs (8 atoms, 200 k-points, spin-polarised): from 16 s (bands at 78 k-points) to 50 s (bands at 320 k-points) on 16 vCPUs (Intel Xeon), summing to 2.9 min.", "BoltzTraP2, band interpolation and Boltzmann transport (8 atoms, 4 bands, 587 irreducible k-points): 5 s on 4 vCPUs (Intel Xeon).", "Together these used 47 vCPU-minutes."]}}